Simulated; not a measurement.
{"formula": "BaMgIn2Ge", "space_group": "Imm2", "property": "optical response and colour of a metal", "method": {"name": "r²SCAN", "program": "dft", "known_error": "In our tests on 21 metals, its reflectance near 633 nm missed the measured one by 4 percentage points in the median, but by 19 to 28 in copper, TiN and AuAl₂, and in an earlier test by 38 in VN."}, "notes": ["The spectrum is that of independent particles, without local fields or spin–orbit coupling. The free electrons' damping isn't calculated, but taken as 0.1 eV. The transitions between bands are smeared by 0.1 eV, and their lifetimes, which would smooth peaks and dips, are left out.", "A reflectance is a flat surface's at normal incidence, and the colour is that of its mirror reflection in daylight. They and ε are means over polarisations. The film is free-standing and has that mean ε, and the sunlight is AM1.5G. The sphere is far smaller than the wavelength, and a value for a range is a mean over photon energy. The dip is the lowest clear local minimum from 390 to 750 nm, and its place is only rough.", "The lowest plasmon is taken as the first energy at which ε₁ rises through zero with an ε₂ under 2, or under 5 if that zero is sharp. The strongest peak of energy loss can lie far higher. Over 8 eV ε₁ often grazes zero, so the plasmon can be many eV wide, and another zero could have counted. Its energy hasn't been tested against measurement."], "values": {"unscreened_plasma_energy_of_free_electrons_eV": 2.56, "least_unscreened_plasma_energy_over_polarisations_eV": 2.21, "polarisation_of_plasmon_and_onset": "along b", "lowest_plasmon_eV": 11.22, "interband_onset_eV": null, "reflectance_percent": {"450 nm": 54, "550 nm": 55, "633 nm": 51, "650 nm": 52}, "permittivity_at_633_nm": {"ε1": 4.7, "ε2": 21}, "dip_in_reflectance": {"wavelength_nm": 620, "reflectance_percent": 51}, "interband_ε2": {"0.5 eV": 52, "0.75 eV": 28, "1 eV": 23, "1.25 eV": 23, "1.5 eV": 23, "2 eV": 21, "3 eV": 17, "5 eV": 4.8}, "colour_CIELAB": {"L*": 79, "a*": -4, "b*": 0, "C*": 4}, "sunlight_absorbed_by_an_opaque_piece_percent": 45, "daylight_through_a_10_nm_film_percent": 19, "width_of_hyperbolic_range_eV": 0.0, "absorption_of_a_small_sphere_in_water_um2_per_um3": {"400 to 700 nm": 13, "700 to 1350 nm": 5.3}, "mean_interband_ε2_from_800_to_2500_nm": 27}, "structure": {"cell": {"a": 4.786, "b": 4.841, "c": 11.89}, "sites": [["Ba", "2a", 0, 0, 0], ["Mg", "2b", 0, 0.5, 0.239], ["In", "2a", 0, 0, 0.3808], ["In", "2b", 0, 0.5, 0.7431], ["Ge", "2a", 0, 0, 0.6101]], "relaxed_in": "r²SCAN", "starting_structure": "a calculated one from the Alexandria database"}, "ground_state": {"method": "r²SCAN", "program": "dft", "energy_above_hull_meV_per_atom": 60, "magnetic_order": "none"}, "notes_on_the_results": {"notes": ["The free electrons' plasma energy is 2.56 eV (2.5 along a, 2.9 along b and 2.2 along c). The plasmon is given for light polarised along b, where the crystal conducts best. That polarisation's ε₁ first rises through zero at 1.46 eV, but with an ε₂ of 17 that is too damped to count as a plasmon. The lowest zero that is sharp, or has little loss, is the plasmon at 11.22 eV.", "For light polarised along b, the ε₂ of the transitions between bands is already over 1 at 0.3 eV, the lowest energy that is looked at, so no onset is given. A clear window, in which it stays under 1 just above the plasmon, is looked for only where the plasmon lies under 5 eV.", "At 633 nm, by axis, ε is 7.6 + 22i along a, 5.9 + 16i along b and 0.74 + 25i along c. Depending on the polarisation, it reflects 51% along a, 45% along b and 57% along c, a contrast of 12 points.", "The absorption of a small sphere of it in water has no strong, clear peak between 0.5 and 5 eV, but rises to 100 μm² per μm³ by 5 eV. The sphere's plasmon needs ε₁ near −3.5 and a small ε₂.", "From 0.47 eV to 1.45 eV, ε₁ is negative for one polarisation and positive for another, and that is the widest of several such stretches. But to count as hyperbolic it has to be larger in size than ε₂ in both, and no such range is 0.05 eV wide. Within that stretch it comes nearest at 0.82 eV, where ε is −2.3 + 24i along a, −21 + 25i along b and 22 + 27i along c."]}, "run_times": {"this_property": ["r²SCAN single point with independent-particle optics (5 atoms, 480 k-points, 240-point k-mesh for the optics, 75 bands, k·p interpolation between the k-points): 62 s on 4 vCPUs (AMD EPYC)."]}}